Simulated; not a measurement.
{"step": "cyclo[C(C)CHCHCHCH]* → cyclo[C(C)CCHCHCH]* + H*", "face": "Rh(111)", "about": "Part of a network of reactions for the thermal atomic layer deposition of Rh on itself. The slab was cut from the crystal at rev-vdW-DF2's lattice (a = 3.811 Å), and is 6.6 Å thick, with its lowest 50% of atoms held. In rev-vdW-DF2's tests of this slab with Cl, CO and an adatom, a finer k-mesh than the energies' moved an energy of adsorption by up to 0.01 eV (0.6%), a wider cell (where the site was the same) by 0.04 eV (2.1%), and more held layers by 0.06 eV (3.0%), where the percentages are of those energies' mean size. The clean slab has no moment in rev-vdW-DF2, but r²SCAN+rVV10 has a magnetic state that is 3 meV an atom lower, which isn't used.", "method": "Plane-wave PAW DFT in our DFT code. rev-vdW-DF2 made the structures and vibrations, from starts that learned potentials proposed, and r²SCAN+rVV10, optB88-vdW and RPBE are single points on those structures. optB88-vdW is close kin to rev-vdW-DF2, so their agreement shows little, and RPBE has no dispersion, so it binds large fragments too weakly. A star marks what is adsorbed. Each fragment is alone in its cell on a clean face, where a film that grows is crowded and rough. Energies are electronic, with no zero-point energy unless they say so. The slab is Rh64, with its lowest 32 atoms held, in a cell of 1.01 nm² by 22.5 Å, with a dipole correction. Its k-mesh is 2×2 shifted for structures and 3×3 shifted for energies, which are extrapolated from a Gaussian smearing of 0.2 eV. Each energy had a search for lower electronic states. rev-vdW-DF2's also tested for a magnet, and the other methods have spin only where it found one. Wavenumbers are with the slab held still, so by the reduced mass the stretch of a bond to one of its atoms is too low, by up to about half where that atom is much the lighter. Reactants and products are each at their lowest found, and apart, from runs that aren't among those timed here. Atoms count as bonded within 1.22 times the sum of their covalent radii plus 0.1 Å, and hollows of different stacking aren't told apart.", "search": "The learned potential PET-MAD began 18 scans and 40 guesses with the bonds half made, and refined the lowest, which it also tried at 24 other places. Another learned potential climbed from 32 copies of the lowest tops. DFT tried 3 of the lowest paths, and a lower one may exist. Moves between sites and conformers are taken to be faster than the step. One calculator jumped between all these structures, which is the likely cause of any warning on its trajectory's energy.", "known_errors": ["Against 15 barriers of small molecules on Ru, Rh, Ir and NiAl, derived from measurements (three are those of functionals that match molecular beams, one of them RPBE), the mean absolute error was 0.41 eV (46% of the mean size) in rev-vdW-DF2, 0.50 (55%) in r²SCAN+rVV10, 0.35 (39%) in optB88-vdW and 0.16 (18%) in RPBE. On average rev-vdW-DF2 put the 7 from the gas 0.56 eV (77%) too low, the 5 splittings on the surface 0.29 eV (31%) too low and the 3 recombinations 0.28 eV (22%) too high. In rev-vdW-DF2, 29 differences between them of over 0.2 eV (0.87 on average) were 58% off, and 86% had the right sign. So rev-vdW-DF2 missed our pass mark (0.2 eV and 25%, with differences under 50% off and 85% right in sign). RPBE met it. Trends between faces are barely tested. No measured case had a halogen, a precursor or a large ligand, or was on Mo or a silicide.", "A random 162 steps were searched again on PET-MAD alone, about three times as hard and from another seed. In rev-vdW-DF2 its top was over 0.1 eV lower (about 14% of a typical barrier) in 24, and that much higher in 11. Only 10 of the lower ones were converged saddles that lead to the products, and those were at most 0.5 eV lower.", "As a test of the program alone, VASP made r²SCAN+rVV10 single points on the same structures for 1099 steps of smaller fragments without spin. Its barriers differed from our DFT code's by a mean 0.004 eV (0.6% of their mean size), and by at most 0.03."], "outcome": "The top is a saddle that was converged on DFT's forces, with a negative curvature along its mode. DFT relaxations from its two sides gave the structures before and after it. Those could stop at 0.05 eV/Å, so either may be a shelf and no true minimum.", "top_above_the_reactants_eV": {"rev-vdW-DF2": 1.14, "r²SCAN+rVV10": 1.19, "optB88-vdW": 1.13, "RPBE": 1.01, "range": "0.18 eV, 16% of their mean size (0.06 eV without RPBE)"}, "reaction_energy_eV": {"rev-vdW-DF2": 0.6, "r²SCAN+rVV10": 0.61, "optB88-vdW": 0.59, "RPBE": 0.45, "range": "0.16 eV, 28% of their mean size (0.02 eV without RPBE)", "signs": "agree"}, "rates": {"about": "By transition-state theory, at kT/h over the highest in free energy of the top and the two sides, with no tunnelling, diffusion or count of equivalent paths. Where two fragments meet, a constant is per site, and is to be multiplied by both coverages. The adsorbate's atoms vibrate harmonically on a rigid slab, with imaginary modes and those under 50 cm⁻¹ raised to that, which understates the entropy of what is loosely bound.", "°C": [200, 300, 400], "forward": {"rev-vdW-DF2_zero_point_change_to_the_top_eV": -0.16, "rev-vdW-DF2_prefactor_over_the_top_at_300_°C_per_s": "2.9e+13", "log10_rate_constant_per_s": {"rev-vdW-DF2": [3.0, 4.9, 6.2], "r²SCAN+rVV10": [2.4, 4.4, 5.8], "optB88-vdW": [3.1, 5.0, 6.3], "RPBE": [4.3, 6.0, 7.2], "range": [1.9, 1.6, 1.4], "range_without_RPBE": [0.7, 0.6, 0.5]}}, "backward": {"rev-vdW-DF2_zero_point_change_to_the_top_eV": -0.02, "rev-vdW-DF2_prefactor_over_the_top_at_300_°C_per_s": "1.3e+13", "log10_rate_constant_per_s": {"rev-vdW-DF2": [7.5, 8.6, 9.3], "r²SCAN+rVV10": [7.1, 8.2, 9.0], "optB88-vdW": [7.5, 8.5, 9.2], "RPBE": [7.3, 8.3, 9.1], "range": [0.4, 0.4, 0.3], "range_without_RPBE": [0.4, 0.4, 0.3]}}}, "in_rev-vdW-DF2": {"apart": {"cyclo[C(C)CHCHCHCH]*": "C to 3 Rh; C to 1 Rh (×5)", "cyclo[C(C)CCHCHCH]*": "C to 3 Rh (×2); C to 1 Rh (×2)", "H*": "H to 3 Rh"}, "along_the_path": {"before": {"eV_against_the_top_on_the_structures_mesh": -1.11, "parting_C9–H10_Å": 1.09, "bonded": "C to 3 Rh; C to 1 Rh (×5)"}, "top": {"eV_against_the_top_on_the_structures_mesh": 0.0, "parting_C9–H10_Å": 1.63, "bonded": "C to 3 Rh (×2); C to 1 Rh (×2); H to 1 Rh"}, "after": {"eV_against_the_top_on_the_structures_mesh": -0.52, "parting_C9–H10_Å": 2.92, "bonded": "C to 3 Rh (×2); C to 1 Rh (×2); H to 3 Rh"}}, "at_the_top": {"bonds_to_the_slab_Å": {"C1–Rh(s)": [1.97, 1.98, 2.07], "C2–Rh(s)": [2.16], "C7–Rh(s)": [2.25], "C9–Rh(s)": [2.0, 2.35, 2.49], "H10–Rh(s)": [1.62]}, "own_bonds_Å": {"C1–C2": 1.45, "C2–C3": 1.46, "C3–C5": 1.38, "C5–C7": 1.46, "C2–C9": 1.48, "C7–C9": 1.45}, "bader_charge_e": -0.49, "bader_charges_e": {"C1": -0.33, "C2": -0.06, "C3": -0.03, "C5": -0.03, "C7": -0.1, "C9": -0.17}, "work_function_eV": {"clean": 5.43, "with_it": 4.82}, "d_band_centre_of_the_bonded_atoms_when_clean_eV": -1.77, "largest_move_of_a_slab_atom_Å": 0.18, "wavenumbers_cm-1": "787i 107 142 215 265 273 364 390 465 562 573 609 707 731 746 791 879 935 1000 1046 1085 1153 1241 1272 1345 1431 1870 3078 3118 3135", "structure_Å": "C1 0.00 0.00 1.25; C2 1.16 -0.35 2.05; C3 1.47 -1.50 2.89; H4 0.73 -2.18 3.30; C5 2.84 -1.58 3.03; H6 3.37 -2.34 3.60; C7 3.50 -0.51 2.29; H8 4.45 -0.08 2.61; C9 2.44 0.28 1.68; H10 2.54 1.90 1.74; Rh(s) -1.41 -0.84 0.15; Rh(s) 1.35 -0.88 -0.04; Rh(s) -0.07 1.57 0.07; Rh(s) 4.03 -0.86 0.13; Rh(s) 2.67 1.57 0.17"}}, "run_times": ["a search for a fragment's poses with the learned potential PET-MAD (74 atoms): 542 s on 16 vCPUs (Intel Xeon).", "a search for a step's saddles with the learned potential PET-MAD (74 atoms): 987 s on 16 vCPUs (Intel Xeon).", "rev-vdW-DF2 search for a saddle and its ends in our DFT code, with the learned potential PET-MAD choosing the steps, 2 runs (74 atoms): 404 to 625 s each on 16 vCPUs (AMD EPYC).", "rev-vdW-DF2 relaxation of a slab in our DFT code (64 atoms): 27 s on 16 vCPUs (AMD EPYC).", "rev-vdW-DF2 single point on a slab in our DFT code, with a search for lower electronic states, 3 runs (64 to 74 atoms): 21 to 787 s each on 16 vCPUs (AMD EPYC, Intel Xeon).", "r²SCAN+rVV10 single point on a slab in our DFT code, with a search for lower electronic states, 2 runs (64 to 74 atoms): 103 to 152 s each on 16 vCPUs (AMD EPYC).", "optB88-vdW single point on a slab in our DFT code, with a search for lower electronic states, 2 runs (64 to 74 atoms): 43 to 54 s each on 16 vCPUs (AMD EPYC).", "RPBE single point on a slab in our DFT code, with a search for lower electronic states, 2 runs (64 to 74 atoms): 26 to 38 s each on 16 vCPUs (AMD EPYC).", "searches for saddles and their ends with a learned potential, and not DFT (74 atoms): 21 s on one shared H100.", "rev-vdW-DF2 force constants of an adsorbate by finite differences in our DFT code, 2 runs (74 atoms): 377 to 1,729 s each on 16 vCPUs (AMD EPYC, Intel Xeon)."]}